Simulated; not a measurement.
{"formula": "NaCuMnSe2", "space_group": "P3m1", "property": "refractive index and optical absorption", "method": {"name": "r²SCAN by independent particles, moved to HSE06's gap, without excitons, local fields, phonons or spin–orbit coupling", "program": "dft", "known_error": "We have no test on magnets, and in our tests on 54 other crystals with direct gaps over 1.2 eV, it missed the refractive index measured below the gap by 3% on average."}, "notes": ["In a magnet one shift for all transitions is crude, and those within an ion's own shell, which colour many such crystals, are missing. Its magnetic order, with its orbitals, has less symmetry than the given structure, and so adds to any difference between polarisations. Domains, or warmth, would average that part out.", "The onsets share the error of HSE06's gap. In our tests on 44 magnetic insulators of 3d metals, HSE06 missed the measured gap, mostly an edge of absorption, by 0.7 eV on average, and was usually too wide.", "The remaining notes are on the crystal's structure and ground state.", "r²SCAN can choose the wrong magnetic order, or give one to a crystal that really has none."], "caution": "Some of these results are doubtful; see the notes after them.", "structure": {"cell": {"a": 4.091, "c": 7.163}, "sites": [["Na", "1a", 0, 0, 0], ["Cu", "1b", "1/3", "2/3", 0.3532], ["Mn", "1c", "2/3", "1/3", 0.59], ["Se", "1b", "1/3", "2/3", 0.7217], ["Se", "1c", "2/3", "1/3", 0.2446]], "relaxed_in": "r²SCAN", "starting_structure": "a calculated one from the Materials Project"}, "values": {"refractive_index_at_long_wavelengths": 2.49, "electronic_permittivity": 6.2, "refractive_index_at_589_nm": 2.75, "refractive_index_at_589_nm_by_polarisation": {"across c": 2.78, "along c": 2.69}, "birefringence_at_long_wavelengths": 0.083, "birefringence_at_589_nm": 0.108, "abbe_number": null, "onset_of_direct_absorption_at_1_per_μm_eV": 1.81, "onset_above_band_gap_eV": 0.04, "onset_of_direct_absorption_at_10_per_μm_eV": 2.93, "direct_absorption_at_589_nm_per_μm": 2.9, "efficiency_of_an_ideal_solar_cell_0.5_μm_thick_by_direct_absorption_percent": 25.3}, "ground_state": {"method": "r²SCAN", "program": "dft", "energy_above_hull_meV_per_atom": 12, "magnetic_order": "antiferromagnetic"}, "notes_on_the_results": {"notes": ["Every transition is moved up by 0.64 eV, which makes the least direct gap 1.77 eV, as in HSE06. That is also its band gap.", "The transition across r²SCAN's least direct gap is allowed: its Kane energy 2|p|²/m is 2.42 eV, as a mean over polarisations (3.6 across c and 0.00 along c). That is summed over the 2 transitions within about 0.03 eV of the lowest.", "Some polarisation reaches 1 per μm at 1.78 eV, and at 2.33 eV all of them do, a spread of 0.55 eV. By axis, it is first reached at 1.79 eV across c and 2.32 eV along c.", "Up to 9 eV, the mean ε₂, smoothed by 0.1 eV, has peaks of 5.9 at 3.9 eV, 7.5 at 6.8 eV and 7.8 at 8.0 eV.", "Light of 589 nm lies above the direct gap, so the index there is the real part of a complex one, which we haven't tested and which can change fast with the wavelength. The mean index rises by 0.1059 from 656 to 486 nm, for an Abbe number of 16.5, which doesn't count, since the crystal absorbs at or near those wavelengths.", "Sunlight (AM1.5G) offers 20.6 mA/cm² above the band gap of 1.77 eV, of which a film 500 nm thick on a mirror, with no reflection at its front, absorbs 18.8. With only the radiative loss of a perfect absorber with that gap, a film's efficiency would be 25.3%.", "The order of its spins splits polarisations that the given structure makes alike, so the spread of the onsets is unsure, and the birefringence may owe something to that order.", "The remaining notes are on the crystal's structure and ground state.", "The crystal lies 12 meV per atom above another structure of this formula, one from our own calculations in space group C2/m.", "A non-collinear magnetic order, of which none was calculated, is likely to be lower.", "Without a U, the gap in r²SCAN of a compound with moments on an open d shell can be several times too narrow."]}, "run_times": {"this_property": ["HSE06 single point with band energies (20 atoms, 3×3×3 k-mesh, bands at 6 k-points, spin-polarised): 4.2 min on 32 vCPUs (AMD EPYC).", "r²SCAN single point with independent-particle optics (20 atoms, 144 k-points, 249 bands, k·p interpolation between the k-points, spin-polarised): 4.0 min on 16 vCPUs (AMD EPYC).", "r²SCAN single point with independent-particle optics (20 atoms, 144 k-points, 1 k-point for the optics, 49 empty bands, spin-polarised): 91 s on 16 vCPUs (AMD EPYC).", "Together these used 3.7 vCPU-hours."]}}